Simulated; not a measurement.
{"material": "amorphous HfO₂", "defect": "O vacancy", "method": "These results are calculated by density functional theory, in the hybrid HSE06 unless a key names another functional. The film is modelled by 6 periodic cells, with no surface, which were chosen from 12 for a low energy and a wide gap. First the learned potential PET-MAD-S 1.6 quenched them from the melt at about 70 K/ps, with springs to keep hot anions from pairing. r²SCAN then aged each by keeping whichever of over 100 local disturbances lowered it, and r²SCAN+rVV10 relaxed it to zero stress. Plain r²SCAN then relaxed its atoms once more. Each site is a random O atom of a cell. The film only relaxes about the defect, and isn't melted or annealed with it. The search can move the defect by a bond or more, and to another place at each charge. Our plane-wave PAW DFT code relaxed each charge at fixed volume and spin, first in r²SCAN (500 eV) from distorted starts and from the neighbouring charges' structures, and then in HSE06 (450 eV) from the best of those, at Γ. Spin–orbit coupling and zero-point motion are left out. Charged cells have Kumagai and Oba's correction, and vertical levels that of Gake et al., both in our own code, with the film's dielectric constants from perturbation theory in r²SCAN, at Γ in one to three of its cells. A carrier that is trapped away from the defect gets a point charge of its own, even in a neutral cell. Where such a neutral has one pair and no spin, the defect's point charge is shifted by the dipole of the ions' moves. With a distant carrier the correction is rough, and can be off by more than the error stated below.", "known_error": "In our tests, mostly on vacancies, H and main-group guests in oxides and nitrides, a site's thermodynamic level in HSE06 moved by 0.05 eV in VASP at the same structures (root mean square), by 0.2 in a cell four times as large, and by 0.2 with 60% more starts, which moved a mean of six sites by 0.1. Most hardly moved, and a few by 1 eV or more. Those starts moved HSE06's vertical levels by 0.4 eV, and formation energies in both HSE06 and r²SCAN by 0.2, apart from two sites in Si₃N₄. Where we compared them, HSE06's gaps of such cells lay from about 1.5 eV under measured ones (SiO₂ and AlN) to about 1 over (Nb₂O₅), so whether a level near an edge is in a real film's gap isn't settled.", "check_against_measurements": "In HSE06, eleven vertical levels in amorphous oxides were 0.9 eV from measured absorption, photoemission and detrapping energies (root mean square), which misses our bar of 0.6, though an absorption also has the attraction that these leave out. The error in a change was 1.2 eV, against 2.1 for predicting none. HSE06's thermodynamic levels in two silicate glasses failed against redox potentials in melts: under 80% of pairs were in order, and changes were worse than predicting none. A melt compensates each charge and these cells don't, and the errors follow the defect's charge, by about 1 eV for each unit.", "definitions": "A level is the Fermi level at which two relaxed charges are equal in energy, whatever barrier lies between them. A vertical level keeps the atoms of its first charge, and has no attraction between electron and hole. Each method's edges are its own highest filled and lowest empty levels of the same cell with nothing added. They can be tail states, and they and the film's own traps can lie on the miscoordinated atoms that a fast quench leaves. U is the level at which a charge gains an electron less that at which it loses one. It is given only at sites where every carrier is on or beside the defect, so its mean needn't be the difference of the mean levels. A carrier counts as spread if under about half of it lies in a sphere of 15 atoms' volume. So small a cell can't hold a shallow, hydrogen-like state. A state with no unpaired electron is spin-restricted. Each method has its own state of each charge, which is the lowest that it found before any correction, except that one with a spread carrier has to be 0.7 eV lower to count, and one with a carrier trapped elsewhere 0.5 eV. Charges that weren't tried can be lower, as the film itself can trap further carriers. A bond is any contact within 0.45 Å of the covalent radii's sum that no third atom bridges at over 80°. But two cations, or two anions, that have two N or O neighbours in common count as bonded only if they share a filled orbital near the gap. Formation energies have the Fermi level at the method's own valence edge, and exchange atoms with O₂ molecules. They leave out what the glass itself gained, where undoing the defect shows a gain. That as first relaxed is of the vacancy where it was made, with no search. An atom's spin or share is that in its Voronoi cell. Where a state lists contacts between the film's cations, two that have an N or O neighbour in common appear only if they share a filled orbital near the gap. A real bond can be missing from that list.", "charges_tried": ["+2", "+1", "0", "−1", "−2"], "site": "2 of 12", "place_angstrom": [9.25, 10.14, 6.7], "bonds_of_the_O_that_was_there_in_r2scan": "Hf at 2.14, Hf at 2.17, Hf at 2.19, Hf at 2.28 Å", "the_host_cells_atoms_by_number_of_bonds_in_r2scan": {"Hf": {"6": 9, "7": 20, "8": 6, "9": 1}, "O": {"2": 1, "3": 37, "4": 32, "5": 2}}, "structure_before_relaxing_made_from_the_r2scan_host": {"lattice_angstrom": [[10.716, 0.198, -0.135], [0.195, 10.856, 0.181], [-0.131, 0.181, 10.721]], "positions_angstrom": {"Hf1": [1.67, 3.96, 5.41], "Hf2": [6.84, 9.04, 3.73], "Hf3": [1.4, 0.49, 5.13], "Hf4": [10.37, 1.7, 2.47], "Hf5": [6.75, 5.89, 2.44], "Hf6": [5.94, 1.47, 8.75], "Hf7": [9.3, 11.17, 10.78], "Hf8": [10.06, 5.91, 7.61], "Hf9": [9.34, 3.9, 4.69], "Hf10": [2.89, 4.46, 9.14], "Hf11": [5.9, 4.32, 7.35], "Hf12": [5.94, 4.17, 10.67], "Hf13": [2.96, 1.64, 7.52], "Hf14": [10.06, 9.2, 4.92], "Hf15": [5.26, 6.97, 9.06], "Hf16": [3.14, 9.58, 9.57], "Hf17": [7.66, 6.71, 5.67], "Hf18": [6.6, 9.41, 0.5], "Hf19": [2.44, 4.19, 1.81], "Hf20": [4.82, 9.37, 6.46], "Hf21": [9.97, 4.2, 0.06], "Hf22": [1.61, 8.99, 2.24], "Hf23": [10.19, 6.52, 2.88], "Hf24": [7.77, 9.19, 8.01], "Hf25": [6.88, 1.93, 2.2], "Hf26": [0.23, 10.12, 8.13], "Hf27": [4.4, 6.13, 4.87], "Hf28": [4.11, 7.13, 1.28], "Hf29": [2.0, 7.46, 6.84], "Hf30": [1.72, 1.21, 0.14], "Hf31": [8.98, 7.84, 10.76], "Hf32": [9.47, 2.66, 7.6], "Hf33": [4.57, 2.64, 4.63], "Hf34": [1.31, 6.86, 10.36], "Hf35": [4.22, 10.75, 2.73], "Hf36": [7.54, 0.67, 5.51], "O37": [5.91, 6.32, 6.53], "O38": [1.08, 9.46, 6.24], "O39": [8.3, 10.36, 4.19], "O40": [10.89, 7.74, 1.1], "O41": [1.42, 5.94, 8.25], "O42": [3.9, 3.96, 0.49], "O43": [8.36, 4.91, 6.44], "O44": [4.77, 8.72, 10.52], "O45": [1.63, 2.27, 1.87], "O46": [2.92, 12.92, 5.52], "O47": [9.86, 4.17, 8.78], "O48": [5.77, 6.01, 0.48], "O49": [3.08, 4.05, 3.8], "O50": [10.38, 2.18, 0.23], "O51": [2.34, 2.45, 9.4], "O52": [8.77, 2.79, 3.06], "O53": [10.02, 6.48, 9.68], "O54": [5.26, 10.09, 4.49], "O55": [4.22, 5.5, 7.98], "O56": [8.57, 6.46, 1.55], "O57": [6.48, 1.84, 4.32], "O58": [3.57, 8.38, 7.98], "O59": [6.67, 10.97, 7.29], "O60": [7.33, 10.84, 9.79], "O61": [0.13, 5.08, 4.43], "O62": [7.0, 8.8, 5.87], "O63": [0.42, 2.4, 4.34], "O64": [8.83, 2.14, 5.75], "O65": [1.35, 4.74, 10.56], "O66": [10.68, 10.97, 4.02], "O67": [6.36, 8.0, 1.96], "O68": [7.37, 2.75, 7.96], "O69": [8.59, 9.35, 1.06], "O70": [3.64, 8.67, 2.54], "O71": [2.53, 3.62, 7.25], "O72": [4.54, 1.8, 2.78], "O73": [8.55, 0.98, 1.52], "O74": [10.65, 4.05, 6.44], "O75": [2.51, 5.83, 5.66], "O76": [3.22, 0.0, 0.67], "O77": [6.55, 5.36, 8.98], "O78": [4.63, 5.95, 2.85], "O79": [8.79, 7.82, 4.11], "O80": [1.26, 8.44, 8.75], "O81": [4.18, 0.38, 8.78], "O82": [0.54, 10.55, 1.32], "O83": [3.32, 10.74, 6.54], "O84": [2.19, -0.24, 3.37], "O85": [8.21, 5.38, 3.88], "O86": [5.37, 4.34, 5.25], "O87": [2.31, 6.24, 1.68], "O88": [6.34, 3.89, 2.11], "O89": [6.27, 7.04, 4.18], "O90": [4.9, 2.24, 6.76], "O91": [5.87, 8.63, 8.04], "O92": [10.81, 4.87, 1.8], "O93": [6.27, 1.91, 0.17], "O94": [0.72, 1.14, 7.0], "O95": [8.09, 4.01, 0.23], "O96": [6.27, 10.57, 2.16], "O97": [10.72, 7.36, 6.23], "O98": [2.37, 8.43, 0.4], "O99": [3.75, 7.97, 5.53], "O100": [8.51, 7.34, 7.49], "O101": [0.61, 8.02, 3.7], "O102": [9.55, 9.42, 9.36], "O103": [4.92, 3.32, 8.99], "O104": [7.22, 8.08, 9.89], "O105": [3.35, 6.57, 10.04], "O106": [1.63, 10.9, 9.43], "O107": [9.58, 1.03, 8.72]}}, "gap_in_hse06_ev": 5.43, "gap_in_r2scan_ev": 4.33, "levels": [{"charges": "+2/+1", "above_valence_edge_in_hse06_ev": 4.23, "below_conduction_edge_in_hse06_ev": 1.21, "above_valence_edge_in_r2scan_ev": 3.45, "notes_on_hse06": ["Here a carrier lies mainly on the film's atoms beyond the defect's first neighbours at charge +1, in a trap that the film has anyway or that the defect made, or the defect has moved."]}, {"charges": "+1/0", "above_valence_edge_in_hse06_ev": 3.9, "below_conduction_edge_in_hse06_ev": 1.54, "above_valence_edge_in_r2scan_ev": 3.16, "notes_on_hse06": ["Here a carrier lies mainly on the film's atoms beyond the defect's first neighbours at charge +1 and 0, in a trap that the film has anyway or that the defect made, or the defect has moved."]}, {"charges": "0/−1", "above_valence_edge_in_hse06_ev": 4.61, "below_conduction_edge_in_hse06_ev": 0.83, "above_valence_edge_in_r2scan_ev": 3.76, "notes_on_hse06": ["Here a carrier lies mainly on the film's atoms beyond the defect's first neighbours at charge 0 and −1, in a trap that the film has anyway or that the defect made, or the defect has moved."]}, {"charges": "−1/−2", "above_valence_edge_in_hse06_ev": 5.12, "below_conduction_edge_in_hse06_ev": 0.32, "above_valence_edge_in_r2scan_ev": 4.36, "notes_on_hse06": ["Here a carrier lies mainly on the film's atoms beyond the defect's first neighbours at charge −1 and −2, in a trap that the film has anyway or that the defect made, or the defect has moved."]}, {"charges": "+2/0", "above_valence_edge_in_hse06_ev": 4.06, "below_conduction_edge_in_hse06_ev": 1.37, "above_valence_edge_in_r2scan_ev": 3.31, "notes_on_hse06": ["Here a carrier lies mainly on the film's atoms beyond the defect's first neighbours at charge 0, in a trap that the film has anyway or that the defect made, or the defect has moved."]}], "neutral_formation_energy_as_first_relaxed_in_hse06_ev": 6.59, "neutral_formation_energy_as_first_relaxed_in_r2scan_ev": 6.9, "states_in_hse06": [{"charge": "+2", "unpaired_electrons": 0, "lowest_of_the_charges_tried_at_fermi_levels": "below 4.06 eV", "formation_energy_in_hse06_ev": -3.66, "formation_energy_in_r2scan_ev": -1.76, "correction_included_in_hse06_ev": -0.02, "O_atoms_that_moved_over_1.2_angstrom_and_may_have_moved_the_defect": 2, "unpaired_electrons_tried_in_either_method": [0], "starts": {"HSE06": 1, "r²SCAN": 8}, "largest_force_ev_per_angstrom": 0.025, "relaxed_positions_of_atoms_that_moved_over_0.15_angstrom": {"Hf1": [1.82, 3.96, 5.38], "Hf2": [6.86, 9.26, 3.77], "Hf5": [7.11, 5.73, 2.15], "Hf7": [9.09, 11.29, 10.86], "Hf11": [5.18, 4.24, 7.24], "Hf13": [2.87, 1.5, 7.66], "Hf14": [9.98, 9.31, 5.02], "Hf16": [3.25, 9.57, 9.67], "Hf18": [6.65, 9.22, 0.61], "Hf19": [2.33, 3.94, 1.7], "Hf22": [1.63, 9.16, 2.16], "Hf23": [10.96, 6.47, 2.69], "Hf24": [7.81, 9.16, 8.18], "Hf27": [4.47, 6.36, 4.9], "Hf28": [4.09, 7.01, 1.4], "Hf30": [1.33, 1.1, -0.07], "Hf31": [9.08, 7.87, 10.92], "Hf32": [9.8, 2.55, 7.56], "Hf33": [4.5, 2.51, 4.48], "Hf36": [7.32, 1.12, 5.86], "O37": [5.96, 5.87, 6.25], "O39": [8.09, 10.53, 4.69], "O40": [11.08, 7.81, 0.97], "O43": [8.67, 5.05, 6.35], "O45": [1.57, 2.07, 1.68], "O47": [9.7, 4.13, 8.78], "O49": [2.89, 3.73, 3.58], "O50": [10.07, 2.29, 0.36], "O51": [1.99, 2.55, 9.31], "O52": [8.78, 2.99, 2.98], "O54": [5.21, 10.37, 4.54], "O55": [4.0, 5.73, 7.94], "O56": [9.07, 6.54, 1.87], "O57": [6.53, 2.09, 4.28], "O58": [3.73, 8.41, 8.11], "O59": [6.56, 10.59, 7.25], "O60": [7.26, 10.68, 9.84], "O62": [9.25, 10.13, 6.92], "O64": [8.95, 2.3, 5.72], "O67": [6.68, 7.89, 2.14], "O68": [7.78, 1.92, 7.87], "O71": [2.97, 3.58, 7.26], "O72": [4.63, 1.79, 2.58], "O73": [8.54, 0.86, 1.8], "O74": [10.89, 4.04, 6.51], "O76": [2.92, -0.09, 0.66], "O77": [6.26, 5.18, 8.86], "O78": [5.0, 6.11, 3.02], "O79": [8.52, 8.06, 4.42], "O82": [0.39, 10.54, 1.24], "O85": [7.84, 5.38, 4.02], "O86": [4.61, 4.29, 5.24], "O87": [2.28, 6.1, 2.03], "O89": [6.01, 7.97, 5.02], "O90": [5.39, 2.14, 6.64], "O91": [6.09, 8.2, 7.68], "O92": [10.95, 4.59, 1.79], "O93": [6.72, 2.01, 0.0], "O95": [8.0, 4.72, 0.44], "O98": [2.49, 8.32, 0.44], "O99": [3.52, 8.07, 5.58], "O101": [0.59, 8.19, 3.63], "O103": [4.84, 3.1, 8.99], "O106": [1.91, 10.93, 9.15], "O107": [10.11, 1.08, 9.06]}}, {"charge": "+1", "unpaired_electrons": 1, "carriers": "some trapped elsewhere in the film", "formation_energy_in_hse06_ev": 0.57, "formation_energy_in_r2scan_ev": 1.69, "correction_included_in_hse06_ev": 0.05, "O_atoms_that_moved_over_1.2_angstrom_and_may_have_moved_the_defect": 2, "atoms_with_most_spin": [{"atom": "Hf18", "spin": 0.27, "from_where_the_vacancy_was_made_angstrom": 5.5, "bonds": "O at 2.02, O at 2.04, O at 2.07, O at 2.08, O at 2.12, O at 2.19 Å"}, {"atom": "Hf16", "spin": 0.18, "from_where_the_vacancy_was_made_angstrom": 5.8, "bonds": "O at 2.03, O at 2.05, O at 2.07, O at 2.08, O at 2.09, O at 2.17 Å"}, {"atom": "Hf35", "spin": 0.11, "from_where_the_vacancy_was_made_angstrom": 6.5, "bonds": "O at 2.00, O at 2.05, O at 2.12, O at 2.13, O at 2.14, O at 2.20 Å"}], "other_minima": [{"uncorrected_energy_over_this_in_hse06_ev": 0.75, "unpaired_electrons": 1, "carriers": "on or beside the defect"}], "unpaired_electrons_tried_in_either_method": [1], "starts": {"HSE06": 4, "r²SCAN": 20}, "largest_force_ev_per_angstrom": 0.038, "relaxed_positions_of_atoms_that_moved_over_0.15_angstrom": {"Hf1": [1.85, 4.0, 5.36], "Hf2": [6.88, 9.25, 3.82], "Hf5": [7.1, 5.75, 2.16], "Hf7": [9.02, 11.32, 10.84], "Hf11": [5.15, 4.25, 7.26], "Hf13": [2.77, 1.51, 7.64], "Hf14": [10.0, 9.31, 5.03], "Hf16": [3.52, 9.81, 9.92], "Hf18": [6.58, 9.26, 0.66], "Hf19": [2.28, 3.94, 1.69], "Hf21": [9.87, 4.34, 0.03], "Hf22": [1.63, 9.19, 2.1], "Hf23": [10.95, 6.5, 2.69], "Hf24": [7.79, 9.16, 8.2], "Hf27": [4.47, 6.37, 4.95], "Hf28": [4.06, 6.96, 1.42], "Hf30": [1.23, 1.1, -0.11], "Hf31": [9.05, 7.92, 10.93], "Hf32": [9.82, 2.56, 7.56], "Hf33": [4.49, 2.53, 4.44], "Hf34": [1.31, 6.97, 10.19], "Hf36": [7.32, 1.13, 5.87], "O37": [6.0, 5.8, 6.24], "O39": [8.1, 10.54, 4.72], "O40": [11.08, 7.82, 0.95], "O43": [8.71, 5.04, 6.35], "O44": [4.86, 8.43, 10.63], "O45": [1.5, 2.09, 1.65], "O47": [9.69, 4.14, 8.76], "O49": [2.88, 3.7, 3.55], "O50": [10.02, 2.31, 0.33], "O51": [1.93, 2.55, 9.3], "O52": [8.77, 2.98, 3.0], "O54": [5.19, 10.33, 4.56], "O55": [3.97, 5.79, 7.89], "O56": [9.05, 6.59, 1.88], "O57": [6.51, 2.08, 4.28], "O58": [3.63, 8.57, 8.25], "O59": [6.55, 10.59, 7.25], "O60": [7.21, 10.68, 9.83], "O62": [9.25, 10.1, 6.94], "O64": [8.95, 2.31, 5.73], "O67": [6.65, 7.9, 2.18], "O68": [7.83, 1.89, 7.9], "O71": [2.99, 3.58, 7.28], "O72": [4.63, 1.78, 2.56], "O73": [8.55, 0.87, 1.81], "O74": [10.92, 4.02, 6.49], "O75": [2.5, 5.9, 5.52], "O76": [2.8, -0.05, 0.72], "O77": [6.22, 5.2, 8.89], "O78": [4.98, 6.11, 3.06], "O79": [8.54, 8.05, 4.42], "O80": [1.05, 8.27, 8.66], "O81": [4.24, 0.52, 8.73], "O82": [0.33, 10.56, 1.24], "O85": [7.87, 5.37, 4.01], "O86": [4.51, 4.29, 5.27], "O87": [2.25, 6.09, 2.05], "O89": [6.02, 7.95, 5.08], "O90": [5.5, 2.21, 6.65], "O91": [6.03, 8.21, 7.73], "O92": [10.9, 4.62, 1.77], "O93": [6.78, 2.01, 0.0], "O95": [7.98, 4.73, 0.45], "O99": [3.54, 8.08, 5.66], "O101": [0.59, 8.21, 3.6], "O102": [9.52, 9.5, 9.49], "O103": [4.85, 3.14, 9.03], "O105": [3.28, 6.41, 10.16], "O106": [1.93, 10.84, 9.19], "O107": [10.12, 1.08, 9.07]}}, {"charge": "0", "unpaired_electrons": 0, "carriers": "some trapped elsewhere in the film", "lowest_of_the_charges_tried_at_fermi_levels": "above 4.06 eV and below 4.61 eV", "formation_energy_in_hse06_ev": 4.46, "formation_energy_in_r2scan_ev": 4.85, "correction_included_in_hse06_ev": 0.1, "O_atoms_that_moved_over_1.2_angstrom_and_may_have_moved_the_defect": 2, "trapped_pairs": [{"what": "a pair of electrons", "mainly_on": [{"atom": "Hf18", "share": 0.23, "from_where_the_vacancy_was_made_angstrom": 5.5, "bonds": "O at 2.03, O at 2.05, O at 2.09, O at 2.12, O at 2.14, O at 2.23 Å"}, {"atom": "Hf16", "share": 0.19, "from_where_the_vacancy_was_made_angstrom": 5.9, "bonds": "O at 2.04, O at 2.08, O at 2.08, O at 2.11, O at 2.12, O at 2.19 Å"}, {"atom": "Hf35", "share": 0.17, "from_where_the_vacancy_was_made_angstrom": 6.6, "bonds": "O at 2.00, O at 2.11, O at 2.12, O at 2.13, O at 2.15, O at 2.33 Å"}]}], "other_minima": [{"uncorrected_energy_over_this_in_hse06_ev": 2.24, "unpaired_electrons": 0, "carriers": "on or beside the defect"}], "unpaired_electrons_tried_in_either_method": [0, 2], "starts": {"HSE06": 2, "r²SCAN": 29}, "largest_force_ev_per_angstrom": 0.019, "relaxed_positions_of_atoms_that_moved_over_0.15_angstrom": {"Hf1": [1.85, 4.0, 5.35], "Hf2": [6.88, 9.27, 3.83], "Hf5": [7.09, 5.77, 2.16], "Hf7": [9.01, 11.32, 10.84], "Hf10": [2.75, 4.48, 9.18], "Hf11": [5.13, 4.24, 7.24], "Hf13": [2.74, 1.5, 7.63], "Hf14": [10.0, 9.32, 5.03], "Hf16": [3.58, 9.88, 10.03], "Hf18": [6.53, 9.3, 0.66], "Hf19": [2.26, 3.96, 1.67], "Hf21": [9.86, 4.36, 0.01], "Hf22": [1.64, 9.22, 2.11], "Hf23": [10.94, 6.52, 2.68], "Hf24": [7.8, 9.16, 8.2], "Hf27": [4.47, 6.36, 4.94], "Hf28": [4.05, 6.98, 1.41], "Hf30": [1.19, 1.12, -0.13], "Hf31": [9.03, 7.94, 10.93], "Hf32": [9.8, 2.56, 7.54], "Hf33": [4.47, 2.51, 4.41], "Hf34": [1.31, 6.99, 10.19], "Hf35": [4.31, 10.73, 2.48], "Hf36": [7.29, 1.15, 5.87], "O37": [5.99, 5.76, 6.21], "O39": [8.11, 10.54, 4.75], "O40": [11.07, 7.83, 0.94], "O43": [8.71, 5.05, 6.34], "O44": [4.87, 8.41, 10.6], "O45": [1.47, 2.12, 1.62], "O47": [9.69, 4.15, 8.74], "O49": [2.87, 3.69, 3.52], "O50": [10.0, 2.33, 0.32], "O51": [1.91, 2.56, 9.29], "O52": [8.78, 3.0, 2.99], "O54": [5.23, 10.34, 4.58], "O55": [3.95, 5.81, 7.85], "O56": [9.03, 6.62, 1.89], "O57": [6.5, 2.1, 4.27], "O58": [3.68, 8.59, 8.26], "O59": [6.55, 10.6, 7.26], "O60": [7.23, 10.68, 9.82], "O62": [9.27, 10.09, 6.95], "O64": [8.93, 2.32, 5.72], "O65": [1.22, 4.82, 10.51], "O67": [6.62, 7.92, 2.18], "O68": [7.8, 1.92, 7.88], "O71": [2.98, 3.58, 7.27], "O72": [4.64, 1.79, 2.52], "O73": [8.56, 0.89, 1.81], "O74": [10.92, 4.01, 6.47], "O75": [2.49, 5.9, 5.5], "O76": [2.7, -0.03, 0.73], "O77": [6.19, 5.22, 8.87], "O78": [4.96, 6.1, 3.05], "O79": [8.54, 8.06, 4.44], "O80": [1.07, 8.27, 8.66], "O81": [4.22, 0.54, 8.68], "O82": [0.3, 10.58, 1.24], "O85": [7.86, 5.38, 4.01], "O86": [4.47, 4.27, 5.25], "O87": [2.25, 6.1, 2.03], "O89": [6.01, 7.91, 5.04], "O90": [5.48, 2.21, 6.63], "O91": [6.07, 8.18, 7.66], "O92": [10.88, 4.66, 1.75], "O93": [6.79, 2.03, -0.01], "O95": [7.98, 4.77, 0.44], "O96": [6.42, 10.6, 2.29], "O99": [3.55, 8.07, 5.66], "O101": [0.59, 8.23, 3.6], "O102": [9.54, 9.5, 9.5], "O103": [4.85, 3.15, 9.03], "O105": [3.27, 6.42, 10.14], "O106": [1.93, 10.85, 9.19], "O107": [10.1, 1.09, 9.05]}}, {"charge": "−1", "unpaired_electrons": 1, "carriers": "some trapped elsewhere in the film", "lowest_of_the_charges_tried_at_fermi_levels": "above 4.61 eV and below 5.12 eV", "formation_energy_in_hse06_ev": 9.07, "formation_energy_in_r2scan_ev": 8.61, "correction_included_in_hse06_ev": 0.2, "O_atoms_that_moved_over_1.2_angstrom_and_may_have_moved_the_defect": 2, "atoms_with_most_spin": [{"atom": "Hf35", "spin": 0.23, "from_where_the_vacancy_was_made_angstrom": 6.5, "bonds": "O at 2.01, O at 2.09, O at 2.13, O at 2.14, O at 2.19, O at 2.29 Å"}, {"atom": "Hf18", "spin": 0.21, "from_where_the_vacancy_was_made_angstrom": 5.4, "bonds": "O at 2.05, O at 2.09, O at 2.15, O at 2.16, O at 2.17, O at 2.23 Å"}, {"atom": "Hf16", "spin": 0.1, "from_where_the_vacancy_was_made_angstrom": 6.1, "bonds": "O at 2.06, O at 2.08, O at 2.11, O at 2.14, O at 2.14, O at 2.20 Å"}], "unpaired_electrons_tried_in_either_method": [1], "starts": {"HSE06": 2, "r²SCAN": 29}, "largest_force_ev_per_angstrom": 0.02, "relaxed_positions_of_atoms_that_moved_over_0.15_angstrom": {"Hf1": [1.81, 3.95, 5.3], "Hf2": [6.88, 9.25, 3.79], "Hf5": [7.1, 5.79, 2.19], "Hf6": [5.99, 1.32, 8.95], "Hf7": [9.15, 11.27, 10.9], "Hf9": [9.3, 4.08, 4.69], "Hf11": [5.14, 4.22, 7.22], "Hf13": [2.67, 1.53, 7.58], "Hf14": [9.95, 9.37, 5.01], "Hf16": [3.73, 9.96, 10.0], "Hf17": [7.57, 6.78, 5.86], "Hf19": [2.31, 3.97, 1.64], "Hf21": [9.9, 4.35, 0.0], "Hf22": [1.68, 9.18, 2.11], "Hf23": [10.98, 6.5, 2.68], "Hf24": [7.85, 9.19, 8.2], "Hf26": [0.33, 10.03, 8.22], "Hf27": [4.43, 6.34, 4.9], "Hf28": [4.09, 7.0, 1.39], "Hf29": [1.88, 7.38, 6.75], "Hf30": [1.26, 1.12, -0.14], "Hf31": [9.03, 7.9, 10.93], "Hf32": [9.73, 2.51, 7.54], "Hf33": [4.49, 2.5, 4.43], "Hf34": [1.35, 7.03, 10.15], "Hf35": [4.34, 10.73, 2.5], "Hf36": [7.21, 1.18, 5.9], "O37": [5.96, 5.7, 6.11], "O39": [8.08, 10.55, 4.77], "O40": [11.09, 7.81, 0.92], "O42": [3.87, 3.91, 0.35], "O43": [8.62, 5.11, 6.38], "O44": [4.89, 8.4, 10.7], "O45": [1.51, 2.13, 1.61], "O47": [9.67, 4.1, 8.74], "O49": [2.84, 3.67, 3.5], "O50": [10.05, 2.32, 0.31], "O51": [1.89, 2.6, 9.26], "O52": [8.8, 3.07, 2.97], "O54": [5.24, 10.37, 4.57], "O55": [3.99, 5.82, 7.85], "O56": [9.07, 6.61, 1.91], "O57": [6.53, 2.13, 4.24], "O58": [4.05, 8.72, 8.33], "O59": [6.5, 10.58, 7.33], "O60": [7.51, 10.73, 9.8], "O62": [9.29, 10.12, 6.96], "O64": [8.87, 2.33, 5.71], "O65": [1.26, 4.86, 10.49], "O67": [6.65, 7.94, 2.15], "O68": [7.72, 1.93, 7.87], "O71": [2.96, 3.59, 7.26], "O72": [4.66, 1.8, 2.52], "O73": [8.6, 0.92, 1.82], "O74": [10.85, 4.0, 6.45], "O75": [2.43, 5.88, 5.39], "O76": [2.8, 0.02, 0.72], "O77": [6.25, 5.26, 8.82], "O78": [4.98, 6.08, 3.02], "O79": [8.49, 8.07, 4.52], "O80": [1.26, 8.28, 8.57], "O81": [4.11, 0.71, 8.64], "O82": [0.4, 10.56, 1.25], "O85": [7.81, 5.44, 4.05], "O86": [4.38, 4.27, 5.24], "O87": [2.27, 6.11, 2.04], "O89": [5.93, 7.92, 4.95], "O90": [5.41, 2.21, 6.48], "O91": [6.28, 8.02, 7.44], "O92": [10.93, 4.63, 1.74], "O93": [6.74, 2.04, 0.05], "O95": [8.03, 4.79, 0.42], "O96": [6.46, 10.64, 2.28], "O97": [10.74, 7.27, 6.11], "O98": [2.52, 8.4, 0.35], "O99": [3.53, 8.03, 5.72], "O100": [8.67, 7.43, 7.49], "O101": [0.57, 8.22, 3.58], "O102": [9.67, 9.39, 9.49], "O106": [1.96, 10.84, 9.2], "O107": [10.12, 1.06, 9.05]}}, {"charge": "−2", "unpaired_electrons": 0, "carriers": "some trapped elsewhere in the film", "lowest_of_the_charges_tried_at_fermi_levels": "above 5.12 eV", "formation_energy_in_hse06_ev": 14.18, "formation_energy_in_r2scan_ev": 12.97, "correction_included_in_hse06_ev": 0.86, "O_atoms_that_moved_over_1.2_angstrom_and_may_have_moved_the_defect": 1, "trapped_pairs": [{"what": "a pair of electrons", "mainly_on": [{"atom": "Hf18", "share": 0.23, "from_where_the_vacancy_was_made_angstrom": 5.4, "bonds": "O at 2.06, O at 2.10, O at 2.15, O at 2.18, O at 2.18, O at 2.28 Å"}, {"atom": "Hf16", "share": 0.21, "from_where_the_vacancy_was_made_angstrom": 6.1, "bonds": "O at 2.07, O at 2.08, O at 2.12, O at 2.15, O at 2.18, O at 2.23 Å"}, {"atom": "Hf35", "share": 0.13, "from_where_the_vacancy_was_made_angstrom": 6.5, "bonds": "O at 2.05, O at 2.08, O at 2.15, O at 2.18, O at 2.19, O at 2.29 Å"}]}, {"what": "a pair of electrons", "mainly_on": [{"atom": "Hf18", "share": 0.18, "from_where_the_vacancy_was_made_angstrom": 5.4, "bonds": "O at 2.06, O at 2.10, O at 2.15, O at 2.18, O at 2.18, O at 2.28 Å"}, {"atom": "Hf16", "share": 0.12, "from_where_the_vacancy_was_made_angstrom": 6.1, "bonds": "O at 2.07, O at 2.08, O at 2.12, O at 2.15, O at 2.18, O at 2.23 Å"}, {"atom": "Hf35", "share": 0.12, "from_where_the_vacancy_was_made_angstrom": 6.5, "bonds": "O at 2.05, O at 2.08, O at 2.15, O at 2.18, O at 2.19, O at 2.29 Å"}]}], "unpaired_electrons_tried_in_either_method": [0], "starts": {"HSE06": 1, "r²SCAN": 30}, "largest_force_ev_per_angstrom": 0.038, "relaxed_positions_of_atoms_that_moved_over_0.15_angstrom": {"Hf1": [1.81, 3.96, 5.32], "Hf2": [6.9, 9.24, 3.79], "Hf5": [7.08, 5.75, 2.18], "Hf6": [5.96, 1.28, 8.97], "Hf7": [9.15, 11.26, 10.92], "Hf9": [9.33, 4.05, 4.69], "Hf11": [5.13, 4.18, 7.2], "Hf13": [2.67, 1.52, 7.58], "Hf14": [9.97, 9.35, 5.06], "Hf16": [3.75, 9.96, 10.05], "Hf17": [7.59, 6.74, 5.83], "Hf19": [2.35, 4.03, 1.65], "Hf21": [9.9, 4.35, 0.02], "Hf22": [1.65, 9.17, 2.19], "Hf23": [10.98, 6.5, 2.68], "Hf24": [7.86, 9.18, 8.22], "Hf26": [0.35, 10.01, 8.26], "Hf27": [4.45, 6.32, 4.88], "Hf28": [4.25, 7.28, 1.4], "Hf30": [1.28, 1.13, -0.11], "Hf31": [9.06, 7.92, 10.94], "Hf32": [9.73, 2.51, 7.56], "Hf33": [4.47, 2.46, 4.41], "Hf34": [1.41, 6.99, 10.25], "Hf35": [4.34, 10.63, 2.49], "Hf36": [7.21, 1.17, 5.92], "O37": [5.96, 5.7, 6.14], "O39": [8.08, 10.52, 4.82], "O40": [11.11, 7.86, 0.95], "O42": [3.88, 3.86, 0.34], "O43": [8.66, 5.1, 6.38], "O44": [4.99, 8.36, 10.47], "O45": [1.51, 2.18, 1.6], "O47": [9.68, 4.11, 8.75], "O49": [2.84, 3.67, 3.52], "O50": [10.04, 2.32, 0.32], "O51": [1.89, 2.59, 9.25], "O52": [8.81, 3.05, 2.98], "O54": [5.26, 10.32, 4.56], "O55": [3.96, 5.79, 7.81], "O56": [9.05, 6.6, 1.9], "O57": [6.53, 2.11, 4.25], "O58": [3.91, 8.66, 8.25], "O59": [6.51, 10.57, 7.34], "O60": [7.51, 10.72, 9.8], "O62": [9.31, 10.1, 6.99], "O64": [8.87, 2.33, 5.72], "O67": [6.53, 7.91, 2.13], "O68": [7.72, 1.92, 7.88], "O70": [3.51, 8.62, 2.82], "O71": [2.97, 3.58, 7.25], "O72": [4.67, 1.74, 2.53], "O73": [8.6, 0.92, 1.83], "O74": [10.87, 3.99, 6.47], "O75": [2.46, 5.87, 5.43], "O76": [2.81, 0.04, 0.73], "O77": [6.24, 5.2, 8.81], "O78": [4.97, 6.08, 3.0], "O79": [8.52, 8.06, 4.51], "O80": [1.24, 8.25, 8.66], "O81": [4.11, 0.66, 8.61], "O84": [2.2, -0.11, 3.28], "O85": [7.82, 5.42, 4.06], "O86": [4.43, 4.24, 5.21], "O87": [2.25, 6.14, 2.01], "O89": [5.97, 7.88, 4.94], "O90": [5.4, 2.18, 6.47], "O91": [6.26, 8.04, 7.46], "O92": [10.93, 4.65, 1.74], "O93": [6.72, 2.02, 0.06], "O95": [8.02, 4.73, 0.43], "O96": [6.47, 10.64, 2.29], "O98": [2.61, 8.4, 0.44], "O99": [3.56, 8.01, 5.7], "O100": [8.66, 7.42, 7.47], "O101": [0.52, 8.21, 3.63], "O102": [9.68, 9.42, 9.53], "O103": [4.88, 3.15, 9.0], "O106": [1.97, 10.84, 9.22], "O107": [10.12, 1.06, 9.06]}}]}